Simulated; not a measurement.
{"formula": "NaGaCl4", "space_group": "P2_12_12_1", "property": "effective masses", "method": {"name": "r²SCAN+rVV10 without spin–orbit coupling or phonons, as the bare bands' conductivity masses, averaged over each edge's carriers at 300 K", "program": "The DFT code and BoltzTraP2 26.3.1", "known_error": "We have no test on bands as narrow as its holes', whose masses depend strongly on the functional, and whose real carriers often hop as small polarons, while in our tests the electrons' masses of 12 semiconductors were 8% off HSE06's."}, "notes": ["A carrier's mass is the harmonic mean over directions.", "The distance to the next band is the least at one k-point, among the states within 0.1 eV of the edge.", "The remaining notes are on the crystal's structure and ground state.", "The gap of a halide in r²SCAN+rVV10 is typically 25 to 35% too narrow, by our tests."], "values": {"electron_mass_mₑ": 0.59, "electron_masses_by_direction_mₑ": {"along a": 0.56, "along b": 0.58, "along c": 0.62}, "electron_density_of_states_mass_mₑ": 0.56, "effective_density_of_conduction_states_at_300_K_per_cm3": 1.1e+19, "conduction_bottom_at": "Γ", "distance_to_the_next_conduction_band_eV": 0.52, "hole_mass_mₑ": 9.5, "hole_masses_by_direction_mₑ": {"along a": 8.9, "along c": 8.9, "along b": 11}, "hole_density_of_states_mass_mₑ": 9.3, "effective_density_of_valence_states_at_300_K_per_cm3": 7.2e+20, "valence_top_at": "Γ", "distance_to_the_next_valence_band_eV": 0.0}, "structure": {"cell": {"a": 6.125, "b": 9.675, "c": 10.06}, "sites": [["Na", "4a", 0.0594, 0.0373, 0.3684], ["Ga", "4a", 0.0339, 0.7369, 0.7128], ["Cl", "4a", 0.1371, 0.5586, 0.5966], ["Cl", "4a", 0.1722, 0.7293, 0.913], ["Cl", "4a", 0.1751, 0.9246, 0.6245], ["Cl", "4a", 0.1769, 0.7568, 0.2844]], "relaxed_in": "r²SCAN+rVV10", "starting_structure": "a calculated one from the Materials Project"}, "ground_state": {"method": "r²SCAN+rVV10", "program": "dft", "energy_above_hull_meV_per_atom": 0, "magnetic_order": "none"}, "run_times": {"this_property": ["r²SCAN+rVV10 single point with band energies, 5 runs (24 atoms, 16 k-points): from 21 s (bands at 24 k-points) to 2.0 min (bands at 320 k-points) on 16 vCPUs (AMD EPYC), summing to 5.5 min.", "r²SCAN+rVV10 single point with band energies (24 atoms, 16 k-points, bands at 1 k-point): 13 s on 4 vCPUs (AMD EPYC).", "BoltzTraP2, band interpolation and Boltzmann transport (24 atoms, 14 bands, 254 irreducible k-points): 4 s on 4 vCPUs (AMD EPYC).", "Together these used 89 vCPU-minutes."]}}